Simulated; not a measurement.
{"formula": "SrBiMnFeO6", "space_group": "R3", "property": "surface energy and band edges", "of": {"face": "(0 0 0 1)", "terminations": ["Bi, with 3 O at 0.37 Å beneath it as cut", "Fe, with 3 O at 1.01 Å beneath it as cut"]}, "method": {"name": "r²SCAN+U (U = 1.7 eV on Mn and 2.5 eV on Fe) on a slab", "program": "dft"}, "notes": ["The cut breaks 11.4 Bi–O (2.34 Å), 11.4 Fe–O (2.03 Å) and 11.4 Sr–O (2.80 Å) bonds per nm², for the two new faces together.", "The slab's two sides differ, so its energy and stress are their means, and any pair of numbers is in the order of the terminations.", "With a U, the d or f electrons at a face may have several states, and no other was sought.", "The slab is bare and stoichiometric. A learned potential (PET-OMat) chose its cut.", "The values leave out spin–orbit coupling.", "The remaining notes are on the crystal's structure and ground state.", "In our tests on oxides, the gap in r²SCAN with a U missed measured ones by 0.5 eV on average, and was about as often too wide as too narrow.", "r²SCAN+U can choose the wrong magnetic order, or give one to a crystal that really has none."], "caution": "Some of these results are doubtful; see the notes after them.", "structure": {"cell": {"a": 5.507, "c": 13.349}, "sites": [["Sr", "3a", 0, 0, 0], ["Bi", "3a", 0, 0, 0.4788], ["Mn", "3a", 0, 0, 0.2518], ["Fe", "3a", 0, 0, 0.7533], ["O", "9b", 0.0214, 0.554, 1.0109], ["O", "9b", 0.1139, 0.3425, 0.8399]], "relaxed_in": "r²SCAN+U (U = 1.7 eV on Mn and 2.5 eV on Fe)", "starting_structure": "a calculated one from the Materials Project", "slab": {"atoms": 50, "thickness_A": 22.2, "surface_cell": {"a": 5.51, "b": 5.51, "gamma": 120.0}}}, "values": {"mean_surface_energy_J_per_m2": null, "ionisation_energy_eV": null, "electron_affinity_eV": null}, "ground_state": {"method": "r²SCAN+U", "program": "dft", "energy_above_hull_meV_per_atom": 8, "magnetic_order": "ferromagnetic"}, "notes_on_the_results": {"notes": ["As cut, the slab has an electric field inside, from a polar cut or from charge that passes between its sides, and it wasn't relaxed. Another termination of this face needn't have one. Such a field tilts a slab's levels, and makes its energy depend on its thickness. So its figures are unreliable, and none is given as a value."], "on_the_method": {"known_error": "None applies, since it gives no value."}}, "run_times": {"this_property": ["The learned potential PET-OMat, first guess at the structure, which DFT may not use (10 atoms): 11 s on 4 vCPUs (AMD EPYC).", "The learned potential PET-OMat, screening and relaxations of candidate slabs, 5 runs (at most 96 atoms): from 54 s (1 face) to 5.5 min (13 faces) on 16 vCPUs (AMD EPYC), summing to 12 min.", "r²SCAN+U single point, 33 runs (spin-polarised): from 16 s (20 atoms, 54 k-points) to 25 min (120 atoms, 35 k-points, cell with vacuum) on 16 vCPUs (AMD EPYC), summing to 2.5 h.", "r²SCAN+U single point, 7 runs (10 atoms, spin-polarised): from 24 s (96 k-points) to 85 s (312 k-points) on 4 vCPUs, summing to 5.0 min.", "r²SCAN+U relaxation in a fixed cell, 10 runs (spin-polarised, cell with vacuum): from 65 s (40 atoms, 9 k-points, 6 steps) to 13 min (80 atoms, 28 k-points, 7 steps) on 16 vCPUs (AMD EPYC), summing to 52 min.", "r²SCAN+U relaxation in a fixed cell (120 atoms, 20 k-points, spin-polarised, cell with vacuum, 10 steps): 12 min on 32 vCPUs (AMD EPYC).", "r²SCAN+U single point with band energies, 3 runs (spin-polarised, cell with vacuum): from 4.2 min (60 atoms, 24 k-points, bands at 29 k-points) to 24 min (120 atoms, 35 k-points, bands at 17 k-points) on 16 vCPUs (AMD EPYC), summing to 37 min.", "r²SCAN+U single point with band energies (10 atoms, 4×4×4 k-mesh, bands at 1 k-point, spin-polarised): 10 s on 4 vCPUs (AMD EPYC).", "HSE06 single point (10 atoms, 4×4×4 k-mesh, spin-polarised): 26 s on 16 vCPUs (Intel Xeon).", "HSE06 single point, 4 runs (spin-polarised, cell with vacuum): from 3.6 min (40 atoms, 9 k-points) to 16 min (80 atoms, 6 k-points) on 16 vCPUs (AMD EPYC), summing to 33 min.", "Together these used 83 vCPU-hours.", "These runs were for 9 cuts of its faces together."]}}